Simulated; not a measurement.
{"formula": "La8PtAu2", "space_group": "C2/m", "property": "orbital make-up of the electronic states", "method": {"name": "r²SCAN, with Löwdin's projections of the states", "program": "our DFT code", "known_error": "In our tests on 61 crystals, our DFT code and VASP agreed within 0.05 eV on a centre and 1 point on a share nine times in ten, but another choice of orbitals often changes a share by 10 to 60% of itself, and typically moves a centre by 0.1 eV, or by 0.3 for an early metal's d and 0.7 for a metal's p."}, "notes": ["Our DFT code projects the states on free atoms' orbitals, made orthogonal by Löwdin's method, and our own script averages over energy, so counts and shares are approximate.", "A shell's centre is the mean energy of the middle 80% of its filled states, over all its element's atoms, and its marks are the means around their 10% and 90% points. Its count includes its share of the bonds, so a formally empty shell has one too.", "Energies are from the Fermi level, and states are counted down to −12 eV, or −17 for La 5d. A shell may have gaps between its marks, so its centre is a mean and needn't be a level. Weight in a distant band can pull a mark far out, and the centre too.", "Densities of states are of both spins, and are converged to about 5%, except beside narrow peaks and in dips. Those at the Fermi level are averaged over about 0.1 eV, so beside a steep edge they take in its tail.", "The rest of the states lies in shells that aren't named, such as most elements' outer s, or in no orbital, as between the atoms. Most metals' empty p shells aren't projected on, so their neighbours' counts and shares take in part of that weight.", "The d shell of La is wide enough to take in part of the neighbours' states, so its weight in the filled states and at the Fermi level can be too high.", "The f shell of La is empty in the free atom, so its count is mixed in from other states, and its weight in the filled states and at the Fermi level depends much on the projection.", "These states are calculated without spin–orbit coupling, which would split Au 5d and Pt 5d."], "structure": {"cell": {"a": 19.336, "b": 5.26, "c": 7.059, "beta": 108.97}, "sites": [["La", "4i", 0.0899, 0, 0.4623], ["La", "4i", 0.1696, 0, 0.0126], ["La", "4i", 0.2966, 0, 0.6525], ["La", "4i", 0.4777, 0, 0.2022], ["Pt", "2a", 0, 0, 0], ["Au", "4i", 0.3296, 0, 0.2562]], "relaxed_in": "r²SCAN", "starting_structure": "a calculated one from the Alexandria database"}, "values": {"filled_shells": {"La 5d": {"electrons_per_atom": 2.3, "centre_eV": -1.39, "lower_mark_eV": -4.4, "upper_mark_eV": -0.2}, "La 4f": {"electrons_per_atom": 0.1, "centre_eV": -1.33, "lower_mark_eV": -4.5, "upper_mark_eV": -0.1}, "Pt 5d": {"electrons_per_atom": 8.9, "centre_eV": -3.43, "lower_mark_eV": -3.7, "upper_mark_eV": -3.0}, "Au 5d": {"electrons_per_atom": 9.4, "centre_eV": -4.95, "lower_mark_eV": -5.1, "upper_mark_eV": -4.8}}, "states_at_the_fermi_level_per_eV_per_atom": 0.82, "mean_states_per_eV_per_atom_in_ranges_from_the_fermi_level": {"−1.5 to 0 eV": 1.0, "−0.3 to 0 eV": 0.92, "0 to 0.3 eV": 0.86, "0 to 1.5 eV": 1.5}, "shares_at_the_fermi_level_percent": {"La 5d": 72, "La 4f": 9, "Pt 5d": 2, "Au 5d": 1, "the rest": 16}, "states_at_the_fermi_level_per_eV_per_atom_of_its_element": {"La 5d": 0.81, "La 4f": 0.11, "Pt 5d": 0.16, "Au 5d": 0.057}}, "ground_state": {"method": "r²SCAN", "program": "our DFT code", "energy_above_hull_meV_per_atom": 38, "magnetic_order": "none"}, "notes_on_the_results": {"notes": ["Within 1.5 eV of the Fermi level the density of states, per eV and atom and averaged over about 0.1 eV, is highest (2.50) at the upper end of that range. Within 1.5 eV of the Fermi level it is lowest (0.82) at +0.05 eV."]}, "run_times": {"this_property": ["Our DFT code, r²SCAN single point with density of states (11 atoms, 294 k-points, 1,690-point k-mesh for the density of states): 1.9 min on 16 vCPUs (AMD EPYC)."]}}